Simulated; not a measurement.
{"formula": "BaTm2NiO5", "space_group": "Pnma", "property": "relaxed structure and formation energy", "method": {"name": "r²SCAN+U (U = 2.4 eV on Ni)", "program": "our DFT code", "known_error": "On oxides and halides with a U in our tests, it missed measured formation enthalpies by 0.03 eV per atom and volumes by 1% on average. Its competing phases and elements may have used any of our builds. Put on one zero, their energies agreed within 0.13 meV per atom in nine of ten, but about one magnetic run in fifty ended in another state."}, "notes": ["A learned potential took the relaxation's first steps, and DFT finished it. No distortion of lower symmetry was looked for, except any that an order of spins or orbitals brings, so the crystal may be unstable against one.", "The hull is built from a list of measured and predicted phases of these elements, in the same method. Most of those were relaxed by a learned potential and then loosely by DFT, which in a few left the potential's cell as it was.", "The energies of the metals with a U, and of O₂, F₂ and Cl₂, each have a shift that is fitted to measured formation enthalpies.", "A label such as Tm1 counts that element's sites, in the structure's order.", "The formation energy is relative to bcc Ba, hcp Tm (taken without spin, though weak 5d moments would lower that metal by about 25 meV per atom in r²SCAN with 4f frozen), Ni's fitted energy and O₂'s fitted energy.", "Tm is calculated as trivalent, with its 4f electrons held in the core, so their moment and levels are left out. Its PAW file is pslibrary's, regenerated with an added f projector that was set by agreement with VASP.", "Holding 4f in the core leaves false steps in formation energy from one lanthanide to the next. In our tests against measurement, and relative to La₂O₃, the sesquioxides in plain r²SCAN are bound too weakly by 0.4 eV for each Pr, 0.25 for Nd and 0.1 for Sm, and too strongly by up to 0.1 for Tb to Er and 0.2 for Tm. Gd's and Lu's, with 4f in the valence, are 0.15 and 0.2 too weak on that scale. The steps are smaller in alloys. The energy above the hull mostly cancels these steps. A frozen 4f shell overstates the lanthanides' contraction. In our r²SCAN tests against measured cells, insulators' volumes were typically 2% too large with Pr or Nd and 1 to 2% too small with Dy to Tm, against 0.5% too large with Y, La or Lu. Tm's empty 4f level may really lie below the conduction band, and narrow the gap.", "In our tests on oxides of divalent Mn or Ni, the gap in r²SCAN with a U was mostly too narrow, by up to 1.8 eV.", "r²SCAN+U can choose the wrong magnetic order, or give one to a crystal that really has none."], "values": {"formation_energy_eV_per_atom": -3.217, "energy_above_hull_meV_per_atom": 0, "band_gap_eV": 2.36, "gap_is_direct": true, "least_direct_gap_eV": 2.36, "density_g_per_cm3": 8.63, "volume_Å3_per_atom": 13.12, "magnetic_order_without_4f_moments": "antiferromagnetic", "kind_of_order_is_decided_in_this_method": true, "net_moment_without_4f_moments_μB_per_formula_unit": 0.0, "dimensions_of_bonding": 3, "is_polar": false, "nearest_neighbours_Å": {"Ni–O": 1.99, "Tm–O": 2.26, "Ba–O": 2.66}, "neighbours": {"Ba": "11 O at 2.66 to 3.19 Å and 1 Ni at 3.17 Å", "Tm1 and Tm2": "7 O at 2.26 to 2.33 Å and 1 Ni at 2.75 to 2.97 Å", "Ni": "5 O (1 at 1.99, 2 at 2.02 and 2 at 2.05 Å) and 2 Tm at 2.75 and 2.97 Å [NiO₅ square pyramid]", "O1": "1 Ni at 1.99 Å, 2 Tm at 2.27 and 2.30 Å and 3 Ba (1 at 2.66 and 2 at 2.81 Å)", "O2 and O3": "1 Ni at 2.02 to 2.05 Å, 3 Tm at 2.26 to 2.33 Å and 2 Ba at 2.90 to 3.19 Å"}, "shortest_distances_of_other_pairs_Å": {"Tm–Tm": 3.26, "Ba–Tm": 3.42, "Ba–Ba": 3.81}, "lowest_mixture_of_other_formulas": [{"formula": "BaTm2O4", "space_group": "Pnma", "share_of_atoms": 0.778, "formation_energy_eV_per_atom": -3.768, "structure_is_from": "the Materials Project"}, {"formula": "NiO", "space_group": "Fm-3m", "share_of_atoms": 0.222, "formation_energy_eV_per_atom": -1.234, "structure_is_from": "the Materials Project"}], "energy_above_that_mixture_meV_per_atom": -13}, "measured": ["Measured at an unlisted temperature: a = 12.200 Å, b = 5.658 Å and c = 6.974 Å (Salinas-Sánchez et al., Solid State Communications, 1991; COD 1006036). The relaxed volume is 1.9% smaller. In the measured cell, the relaxed fractional coordinates put every atom within 0.02 Å of its measured place.", "Measured: volume 13.37 Å³/atom (diffraction)."], "structure": {"cell": {"a": 12.132, "b": 5.626, "c": 6.92}, "sites": [["Ba", "4c", 0.096, 0.25, 0.078], ["Tm", "4c", 0.208, 0.25, 0.6242], ["Tm", "4c", 0.4259, 0.25, 0.9011], ["Ni", "4c", 0.343, 0.25, 0.3051], ["O", "4c", 0.3955, 0.25, 0.5774], ["O", "8d", 0.0648, 0.5026, 0.6685], ["O", "8d", 0.2251, 0.5004, 0.3658]], "relaxed_in": "r²SCAN+U (U = 2.4 eV on Ni)", "before_relaxation": {"source": "a measured one from the Crystallography Open Database", "space_group": "Pnma", "cell": {"a": 12.2, "b": 5.658, "c": 6.974}, "sites": [["Ba", "4c", 0.0966, 0.25, 0.0765], ["Tm", "4c", 0.2081, 0.25, 0.6238], ["Tm", "4c", 0.4257, 0.25, 0.8998], ["Ni", "4c", 0.344, 0.25, 0.3049], ["O", "4c", 0.3967, 0.25, 0.5758], ["O", "8d", 0.0645, 0.504, 0.6703], ["O", "8d", 0.2254, 0.5002, 0.364]]}}, "notes_on_the_results": {"notes": ["Through its 11 O, Ba shares faces with 2 Ba, 6 Tm and 3 Ni, edges with 3 Tm and 1 Ni, and corners with 6 Ba and 5 Tm. Through its 7 O, Tm1 shares faces with 3 Ba, 1 Tm and 1 Ni, edges with 1 Ba, 3 Tm and 2 Ni, and corners with 3 Ba and 4 Tm. Through its 7 O, Tm2 shares faces with 3 Ba and 1 Tm, edges with 2 Ba, 5 Tm and 1 Ni, and corners with 2 Ba and 5 Ni. Through its 5 O, Ni shares faces with 3 Ba and 1 Tm, edges with 1 Ba and 3 Tm, and corners with 5 Tm.", "Another structure of this formula, a measured one (COD 1006037) in space group Immm, lies 17 meV per atom above the crystal.", "The relaxed crystal is itself among the listed phases, one from the Materials Project, and the Materials Project or the COD lists a sample in its space group.", "Occupations of the d shells' natural orbitals, out of 1 for each spin, with U = 2.4 eV on Ni: Ni, majority 1.00 × 3, 0.99, 0.98 and minority 0.99 × 3, 0.20, 0.15.", "The band gap is direct, at the zone-boundary point k = (0.5, 0, 0). Here k is in the reciprocal axes of the conventional cell."]}, "run_times": {"relaxation_and_ground_state": ["The learned potential PET-OMat, first guess at the structure, which DFT may not use (36 atoms): 11 s on 4 vCPUs (Intel Xeon).", "Our DFT code, r²SCAN+U single point, 24 runs: from 13 s (36 atoms, 24 k-points, spin-polarised, light settings) to 2.0 min (72 atoms, 48 k-points, spin-polarised) on 16 vCPUs (AMD EPYC), summing to 14 min.", "Our DFT code, r²SCAN+U single point (36 atoms, 24 k-points, light settings): 29 s on 4 vCPUs (AMD EPYC).", "Our DFT code, r²SCAN+U relaxation, 2 runs (36 atoms, 24 k-points): 26 s (8 steps) and 31 s (spin-polarised, 5 steps) on 16 vCPUs (AMD EPYC).", "Our DFT code, r²SCAN+U single point with band energies, 2 runs (36 atoms, 80 k-points, spin-polarised): 65 s (bands at 14 k-points) and 97 s (bands at 61 k-points) on 16 vCPUs (AMD EPYC).", "Together these used 4.8 vCPU-hours."]}}